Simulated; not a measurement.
{"formula": "Sr(NO3)2", "space_group": "Pa-3", "property": "point defect", "of": {"defect": "interstitial H"}, "method": {"name": "r²SCAN supercell at one k-point, searched from several starting structures in PBEsol, corrected for its size, and set against HSE06's band edges", "program": "VASP 6.6.1, with our DFT code for the band edges and the permittivity, and pydefect 0.10.1 for the correction", "known_error": "Hydrogen's levels were 0.07 eV from measured ones on average in eight semiconductors, though in wide gaps it came out deep where a shallow state is also seen; formation energies were 0.5 eV off for Schottky and Frenkel pairs, nearly all in halides, and a like calculation of neutral oxygen vacancies was 0.8 eV off."}, "notes": ["Only its likeliest places were calculated, so a lower one may have been missed. Only the nearest neighbours are listed, so longer bonds may be left out. HSE06 often makes so wide a gap too narrow, by a few tenths of an eV or, in the widest, by over 2 eV, so levels may lie further from one edge or both than is given, and one just inside the true gap may be missed. The edges' error also passes into the formation energies of charged states, and of those with a shallow or localised carrier.", "The remaining notes are on the crystal's structure and ground state.", "The gap in r²SCAN is typically 20 to 30% too narrow, by our tests."], "structure": {"cell": {"a": 7.767}, "sites": [["Sr", "4a", 0, 0, 0], ["N", "8c", 0.3412, 0.3412, 0.3412], ["O", "24d", 0.0273, 0.7296, 0.7806]], "relaxed_in": "r²SCAN", "starting_structure": "a measured one from the Crystallography Open Database"}, "values": {"host_band_gap_eV": 5.88, "stable_charges": [1, -1], "further_charges_may_be_stable": true, "transition_levels": [{"charges": "+1/-1", "above_valence_band_eV": 3.3, "below_conduction_band_eV": 2.58}], "formation_energy_with_fermi_level_at_valence_band_top_eV": {"+1": -0.37, "0": 3.0, "-1": 6.23}, "formation_energy_with_fermi_level_in_mid_gap_eV": 2.57, "growth_for_these_energies": {"chemical_potentials_from_elements_at_0_K_eV": {"H": -1.79}, "in_equilibrium_with": ["N₂ gas at 1000 K and 1 bar", "solid SrO from the Materials Project", "solid Sr₂(NO₃)(OH)₃ from the Materials Project"]}, "capture_of_a_carrier": {"charge_before": -1, "captures": "hole", "zero_phonon_line_eV": 3.23, "relaxation_energy_eV": 1.45, "mean_phonon_energy_meV": 51, "huang_rhys_factor": null, "classical_barrier_to_nonradiative_capture_eV": 0.55, "emission_peak_if_radiative_eV": 1.78, "emission_width_at_300_K_eV": 0.74}}, "ground_state": {"method": "r²SCAN", "program": "our DFT code", "energy_above_hull_meV_per_atom": 0, "magnetic_order": "none"}, "notes_on_the_results": {"notes": ["Charges from +1 to −3 were calculated, in a supercell of 72 atoms whose images lie 11.0 Å apart. There, at one mean-value k-point, away from Γ, VASP relaxed 13 defect structures with PBEsol, and then, with r²SCAN, the best at each charge that the defect held. A relaxation stops, often at its first step in the second functional, once it is predicted to gain under 4 meV more in the first or 8 meV in the second, and that gain is counted. One that runs out of steps may have up to 50 meV left. The size correction (after Kumagai and Oba) uses a static permittivity of 5.6.", "Aligned by the mean electrostatic potential, HSE06's valence-band top lies 0.93 eV below r²SCAN's, and its conduction-band bottom 0.58 eV above r²SCAN's, whose gap is 4.36 eV with the supercell's settings. Unless it is said below, a deep level stays put while those edges move, so its depth changes by that edge's shift.", "The level (+1/−1) takes more than one electron at once, but there the charge 0 lies 0.07 eV higher, so near that a negative U isn't shown.", "At a charge of +1, it has 2 O at 1.11 to 1.35 Å, and one O atom has moved 0.7 Å towards it. At a charge of −1, it has 1 O at 0.97 Å, and one O atom has moved 0.9 Å towards it.", "By these energies the crystal can't form from N₂ and O₂ at 1000 K and 1 bar (−1.03 eV for N and −1.10 eV for O), so the growth that needs the least of those gases is taken, whether or not it is the best. From H₂ gas at 1000 K and 1 bar, whatever else that would form, H⁺ costs −1.45 eV with the Fermi level at the valence-band top.", "At a charge of −1 the defect can capture a hole from the valence-band top, which frees 3.23 eV. The atoms then move, by 11.0 amu^½ Å in mass-weighted distance, and give 1.45 eV to phonons, so the emission peaks at 1.78 eV. Of that relaxation, 0.42 eV is the correction for the cell's size, mostly for the ions' polarisation beyond it. The motion and its forces are only those within the cell. By the forces that set off that motion, the phonons' mean energy is 51 meV, and so the Huang–Rhys factor is 28. That makes the band 0.64 eV wide at half its height in the cold, and 0.74 eV at 300 K. The two states' parabolas cross 0.55 eV up, which is the classical barrier to capture without light. Any error in HSE06's gap passes into these energies. This capture is at the level (0/−1), 3.23 eV above the valence-band top and 2.65 eV below the conduction-band bottom. That isn't among the levels above, since the state at a charge of 0 misses being stable by 0.07 eV where it comes nearest. In that state, with one unpaired electron and 83% of the atoms' spin on one N and two O, it has 1 O at 0.99 Å. Stiff modes rule the phonons' mean energy, and far softer ones the atoms' motion, so that Huang–Rhys factor can't be trusted. The hole is taken from its band's edge, though by this method it first traps itself in this crystal, by 1.00 eV, which would lower the zero-phonon line by as much. In our tests in GaN, this method's emission peaks were 0.15 to 0.9 eV too low.", "In r²SCAN the lowest state at a charge of −1 came from the proton's own structure, and lies 0.66 eV below the best from the other starting structures.", "Steam and hydrogen's other gaseous compounds are counted only as solids at 0 K, so in a crystal that hydrogen reduces easily the true formation energy is higher. With the Fermi level less than 0.37 eV above the valence-band top its energy is below zero, so it would form until it had pushed the Fermi level back."]}, "run_times": {"this_property": ["Our DFT code, r²SCAN single point (36 atoms, 3×3×3 k-mesh): 7 s on 4 vCPUs (Intel Xeon 6975P-C).", "Our DFT code, HSE06 single point (36 atoms, 3×3×3 k-mesh): 44 s on 16 vCPUs (AMD EPYC).", "Our DFT code, HSE06 single point with band energies (36 atoms, 3×3×3 k-mesh, bands at 1 k-point): 76 s on 16 vCPUs (AMD EPYC).", "Our DFT code, r²SCAN single point with band energies (36 atoms, 54 k-points, bands at 4 k-points): 16 s on 4 vCPUs (AMD EPYC).", "Our DFT code, r²SCAN DFPT Γ-point phonons, permittivity and Born charges with their ground state (36 atoms, 3×3×3 k-mesh, further k-points of its own for the field's response): 47 s on 16 vCPUs (AMD EPYC).", "pydefect, finite-size charge corrections, 15 runs: 2 to 3 s each on 4 vCPUs, summing to 34 s.", "Its runs, timed or not, include those on the perfect crystal, and any on an element, but not those behind its hull of competing phases."]}}